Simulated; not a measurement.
{"formula": "ZnS", "space_group": "P6_3mc", "property": "Bader charges", "method": {"name": "r²SCAN, with Bader's analysis of the density", "program": "our DFT code", "known_error": "In our tests on over 100 crystals, our DFT code's and VASP's mean charges of an element differed by 0.01 e in the median, and by about 0.3 e at most, in perchlorates, where our DFT code's match a calculation with all the electrons."}, "notes": ["A Bader charge is not an oxidation state: in a salt it's usually smaller, and in an alloy it also counts how the atoms share the space.", "Our own script averages the atoms' charges, and gives any maximum of the density on a bond between two like atoms of a non-metal or metalloid to those atoms.", "The remaining notes are on the crystal's structure and ground state.", "The gap in r²SCAN is typically 20 to 30% too narrow, by our tests."], "structure": {"cell": {"a": 3.806, "c": 6.245}, "sites": [["Zn", "2b", "1/3", "2/3", 0], ["S", "2b", "1/3", "2/3", 0.3743]], "relaxed_in": "r²SCAN", "starting_structure": "a measured one from the Crystallography Open Database"}, "values": {"mean_charges_e": {"Zn": 0.97, "S": -0.97}, "mean_basin_volumes_Å3": {"Zn": 13.1, "S": 26.1}}, "ground_state": {"method": "r²SCAN", "program": "our DFT code", "energy_above_hull_meV_per_atom": 0, "magnetic_order": "none"}, "run_times": {"this_property": ["Our DFT code, r²SCAN single point with Bader charges (4 atoms, 600 k-points): 5 s on 4 vCPUs (AMD EPYC)."]}}